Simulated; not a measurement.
{"formula": "SrAu5", "space_group": "P6/mmm", "property": "orbital make-up of the electronic states", "method": {"name": "r²SCAN, with Löwdin's projections of the states", "program": "our DFT code", "known_error": "In our tests on 61 crystals, our DFT code and VASP agreed within 0.05 eV on a centre and 1 point on a share nine times in ten, but another choice of orbitals often changes a share by 10 to 60% of itself, and typically moves a centre by 0.1 eV, or by 0.3 for an early metal's d and 0.7 for a metal's p."}, "notes": ["Our DFT code projects the states on free atoms' orbitals, made orthogonal by Löwdin's method, and our own script averages over energy, so counts and shares are approximate.", "A shell's centre is the mean energy of the middle 80% of its filled states, over all its element's atoms, and its marks are the means around their 10% and 90% points. Its count includes its share of the bonds, so a formally empty shell has one too.", "Energies are from the Fermi level, and states are counted down to −12 eV. A shell may have gaps between its marks, so its centre is a mean and needn't be a level. Weight in a distant band can pull a mark far out, and the centre too.", "Densities of states are of both spins, and are converged to about 5%, except beside narrow peaks and in dips. Those at the Fermi level are averaged over about 0.1 eV, so beside a steep edge they take in its tail.", "The empty d shell of Sr is projected on for the shares, and not for the counts.", "The d shell of Sr is wide enough to take in part of the neighbours' states, so its weight at the Fermi level can be too high.", "These states are calculated without spin–orbit coupling, which would split Au 5d."], "caution": "Some of these results are doubtful; see the notes after them.", "structure": {"cell": {"a": 5.662, "c": 4.607}, "sites": [["Sr", "1a", 0, 0, 0], ["Au", "2c", "1/3", "2/3", 0], ["Au", "3g", 0.5, 0, 0.5]], "relaxed_in": "r²SCAN", "starting_structure": "a measured one from the Crystallography Open Database"}, "values": {"filled_shells": {"Au 5d": {"electrons_per_atom": 9.8, "centre_eV": -4.66, "lower_mark_eV": -6.4, "upper_mark_eV": -2.9}}, "states_at_the_fermi_level_per_eV_per_atom": 0.34, "mean_states_per_eV_per_atom_in_ranges_from_the_fermi_level": {"−1.5 to 0 eV": 0.24, "−0.3 to 0 eV": 0.28, "0 to 0.3 eV": 0.4, "0 to 1.5 eV": 0.41}, "shares_at_the_fermi_level_percent": {"Au 5d": 24, "Sr 4d": 18, "the rest": 58}, "states_at_the_fermi_level_per_eV_per_atom_of_its_element": {"Sr 4d": 0.37, "Au 5d": 0.097}}, "ground_state": {"method": "r²SCAN", "program": "our DFT code", "energy_above_hull_meV_per_atom": 0, "magnetic_order": "none"}, "notes_on_the_results": {"notes": ["Within 1.5 eV of the Fermi level the density of states, per eV and atom and averaged over about 0.1 eV, is highest (0.46) at +1.10 eV. Within 1.5 eV of the Fermi level it is lowest (0.20) at the lower end of that range.", "The rest of the states lies in shells that aren't named, such as most elements' outer s, or in no orbital, as between the atoms. At the Fermi level it is so large that the named shells are a poor description. Most metals' empty p shells aren't projected on, so their neighbours' counts and shares take in part of that weight.", "The remaining notes are on the crystal's structure and ground state.", "Learned potentials relaxed some other structures of this formula and put them higher, and DFT didn't calculate them, so one may still be lower."]}, "run_times": {"this_property": ["Our DFT code, r²SCAN single point with density of states, 2 runs (6 atoms, 392 k-points, 14×14×14 k-mesh for the density of states): 20 s each on 4 vCPUs (AMD EPYC).", "Of these, the runs added for the analysis of the shells used 80 vCPU-seconds.", "Of these, the runs added for the analysis of the Fermi level used 80 vCPU-seconds."]}}